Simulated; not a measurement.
{"formula": "Na2CdMnCl6", "space_group": "R3", "property": "band gap", "method": {"name": "HSE06, without phonons or spin–orbit coupling", "program": "dft"}, "notes": ["Whether the gap is direct is judged in the zone of the magnetic cell, which is twice as large as the crystal's primitive cell and folds its bands.", "Excitations within a partly filled d shell can absorb light far below this gap.", "The remaining notes are on the crystal's structure and ground state.", "r²SCAN+U can choose the wrong magnetic order, or give one to a crystal that really has none."], "values": {"band_gap_eV": 4.23, "gap_type": "direct", "least_direct_gap_eV": 4.23, "sizes_of_the_largest_moments_within_atomic_spheres_μB": {"Mn": 4.5}}, "structure": {"cell": {"a": 6.776, "c": 17.892}, "sites": [["Na", "3a", 0, 0, 0], ["Na", "3a", 0, 0, 0.4981], ["Cd", "3a", 0, 0, 0.2024], ["Mn", "3a", 0, 0, 0.7013], ["Cl", "9b", 0.0454, 0.707, 0.7743], ["Cl", "9b", 0.0505, 0.3522, 0.2768]], "relaxed_in": "r²SCAN+U (U = 1.7 eV on Mn)", "starting_structure": "a calculated one from the Alexandria database"}, "ground_state": {"method": "r²SCAN+U", "program": "dft", "energy_above_hull_meV_per_atom": 21, "band_gap_eV": 3.54, "magnetic_order": "antiferromagnetic"}, "notes_on_the_results": {"on_the_method": {"known_error": "We have no test on such salts of divalent manganese, and in our tests on ten ionic halides without moments, to which it gave 4 to 6 eV, HSE06 was 1.1 to 2.6 eV narrower than the measured band gap."}}, "run_times": {"this_property": ["HSE06 single point with band energies (20 atoms, 12 k-points, bands at 7 k-points, spin-polarised): 87 s on 16 vCPUs (AMD EPYC)."]}}